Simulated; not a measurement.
{"formula": "Cd3ZnS4", "space_group": "P-43m", "property": "electric field gradients and quadrupole couplings", "method": {"name": "r²SCAN", "program": "dft", "known_error": "In our tests on 74 crystals, 83 quadrupole couplings of various elements lay typically 10% from the measured ones, and within 25% four times in five, though small ones can be far off."}, "notes": ["The gradients are for atoms at rest. Vzz is the tensor's principal value of largest size. A coupling is the size of eQVzz/h, for the isotope's tabulated quadrupole moment Q (Stone, IAEA, INDC(NDS)-0833, 2021).", "The remaining notes are on the crystal's structure and ground state.", "The gap in r²SCAN is typically 20 to 30% too narrow, by our tests."], "structure": {"cell": {"a": 5.753}, "sites": [["Cd", "3c", 0, 0.5, 0.5], ["Zn", "1a", 0, 0, 0], ["S", "4e", 0.2365, 0.2365, 0.2365]], "relaxed_in": "r²SCAN", "starting_structure": "a calculated one from the Materials Project"}, "values": {"sites": {"Cd": {"Vzz_1e21_V_per_m2": 3.61, "asymmetry": 0.0}, "Zn": {"Vzz_1e21_V_per_m2": 0.0}, "S": {"Vzz_1e21_V_per_m2": 1.56, "asymmetry": 0.0, "Vzz_axis": "along ⟨111⟩ (towards a neighbouring Zn)", "isotope": "33S", "quadrupole_coupling_size_MHz": 2.62, "highest_NQR_line_MHz": 1.31}}}, "ground_state": {"method": "r²SCAN", "program": "dft", "energy_above_hull_meV_per_atom": 13, "magnetic_order": "none"}, "notes_on_the_results": {"notes": ["By Löwdin's projections, S's p orbital along the axis of Vzz holds 1.73 electrons, and the two across it 1.76 each on average. These counts move charge from anions to cations, so they compare only between sites with like neighbours, and to about 0.03 electron. So small an imbalance says little about the gradient."]}, "run_times": {"this_property": ["r²SCAN single point with electric field gradients (8 atoms, 256 k-points): 5 s on 4 vCPUs (AMD EPYC).", "r²SCAN single point (8 atoms, 256 k-points): 5 s on 4 vCPUs (AMD EPYC).", "Together these used 40 vCPU-seconds."]}}